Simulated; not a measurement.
{"material": "amorphous Ta₉₀Pb₁₀ oxide", "family": "optical oxide films and glasses", "design": {"base": "Ta", "second": "Pb", "second_percent": 10, "third": null, "third_percent": 0, "fourth": null, "fourth_percent": 0}, "nominal_atomic_percent": {"O": 70.15, "Pb": 2.99, "Ta": 26.87}, "method": "The learned potential PET-MAD-S 1.6 cooled 6 melts of about 98 atoms (starting temperature 4200 to 4500 K) at 93 to 99 K/ps, with its pressure corrected to DFT's, to 45% of their starting temperature, and then to 300 K in a few ps. r²SCAN+rVV10 then relaxed each glass's atoms and volume at 0 K. Springs kept the hot anions from pairing. So fast a quench leaves more disorder than a real glass has, and the composition may really crystallise or unmix. VASP then calculated the cells in r²SCAN+rVV10 at one k-point, without spin. A cell counts as relaxed if no force is over 0.15 eV/Å. A learned potential proposes how the ions follow a strain or a field, and directions in which it slides are pinned. That can leave one cell's modulus a fifth too high. The moduli are Voigt's averages, an upper bound. Neighbours are counted within 1.32 times the cation's usual distance to its three nearest anions, and their means are over the cations. The mean bond length averages each kind of bond's median. The formation energy is from the elements' crystals and molecules, whose runs had their own cutoff and k-meshes, with no correction. The electrons' responses are plain r²SCAN's. The spectrum is of independent electrons on a finer mesh, with the empty bands raised by HSE06's shift. Tauc's line is fitted where α is 30,000 to 200,000 per cm, and no gap is given where it ends well below the cells' lowest transitions. The index is at 633 nm, from ε∞ in a finite field, with that spectrum's dispersion.", "check_against_measurements": {"summary": "Against measurements on dense films and bulk glasses of oxides and oxynitrides, this method's mean error, and its root-mean-square error in a change, were: density 1% low and 5% (45 cases); Young's modulus 18% low and 21% (29 cases); index 1% high and 3% (34 cases); dielectric constant κ 3% low and 37% (76 cases); Tauc gap 13% low and 23% (31 cases, and 1 with no value). Over amorphous materials of all sorts, they were 1% high and 2% for 50 bond lengths, and 1% high and 13% for 53 coordination numbers. No formation energy or thermal conductivity was compared.", "properties": {"density": {"bar": "met", "least_change_taken_as_resolved": "12%"}, "Young's modulus": {"bar": "missed, with an error in a change of 21% (23% among films), against a bar of 11% and 64% for predicting no change", "least_change_taken_as_resolved": "26%"}, "refractive index": {"bar": "missed, with an error in a change of 4.1% among films, against a bar of 3.5% and 19% for predicting no change", "least_change_taken_as_resolved": "7%"}, "dielectric constant κ": {"bar": "missed, with an error in a change of 37% (45% among films), against a bar of 15% and 90% for predicting no change", "least_change_taken_as_resolved": "57%"}, "Tauc gap": {"bar": "missed, with an error in a change of 23%, against a bar of 9% and 39% for predicting no change", "least_change_taken_as_resolved": "26%"}, "mean bond length": {"bar": "missed, with an error in a change of 2.7% among films, against a bar of 2% and 22% for predicting no change", "least_change_taken_as_resolved": "4%"}, "mean coordination number": {"bar": "missed, with an error in a change of 13% (15% among films), against a bar of 10% and 69% for predicting no change", "least_change_taken_as_resolved": "17%"}}}, "density_g_per_cm3": {"mean": 7.523, "standard_error": 0.096, "cells": 6}, "youngs_modulus_gpa": {"mean": 77.157, "standard_error": 4.993, "cells": 6}, "refractive_index": {"mean": 2.096, "standard_error": 0.027, "cells": 4}, "static_dielectric_constant": {"mean": 17.525, "standard_error": 1.329, "cells": 4}, "tauc_gap_ev": {"mean": 4.495, "standard_error": 0.069, "cells": 4}, "mean_coordination": {"mean": 5.614, "standard_error": 0.062, "cells": 6}, "mean_bond_length_angstrom": {"mean": 2.021, "standard_error": 0.006, "cells": 6}, "formation_energy_ev_per_atom": {"mean": -2.918, "standard_error": 0.006, "cells": 6}, "reuss_lower_bound_on_youngs_modulus_gpa": 59.813, "neighbours": {"O": {"Pb": {"number": 0.254, "median_distance_angstrom": 2.538}, "Ta": {"number": 2.138, "median_distance_angstrom": 1.96}}, "Pb": {"O": {"number": 5.833, "median_distance_angstrom": 2.538}}, "Ta": {"O": {"number": 5.589, "median_distance_angstrom": 1.96}}}, "spectrum": {"note": "Near and below the gap it includes the defect states that so fast a quench leaves.", "photon_energy_ev": [3.5, 4.0, 4.5, 5.0, 5.5, 6.0, 6.5, 7.0, 7.5], "epsilon_2": [0.0, 0.0, 0.058, 0.631, 2.346, 4.48, 5.592, 5.789, 5.45]}, "notes_on_the_results": {"remarks": ["HSE06's highest filled and lowest empty levels at Γ, which may be a defect's, lie 4.09, 4.40, 4.32, 4.52 eV apart in the cells. It puts the six levels on each side of the gap 0.96 eV further apart, on average, than r²SCAN does.", "Tauc's line is fitted to the cells' mean r²SCAN spectrum of independent electrons, raised by that much, where α is 30,000 to 200,000 cm⁻¹. α first reaches 10,000 cm⁻¹ at 4.60 eV and 100,000 cm⁻¹ at 5.20 eV.", "The cells' own indices are 2.134, 2.150, 2.056, 2.041, and those cells' mean density is 7.468 g/cm³."]}, "run_times": ["melt and quench on the learned potential PET-MAD-S 1.6 (with VASP's single points, to correct its pressure), 6 runs (97 to 104 atoms): 4,059 to 12,273 s each on 4 vCPUs (AMD EPYC, Intel Xeon).", "r²SCAN+rVV10 relaxation in VASP, 6 runs (97 to 104 atoms): 408 to 1,524 s each on 16 vCPUs (AMD EPYC, Intel Xeon).", "r²SCAN response to a field in VASP, 4 runs (97 atoms): 2,048 to 4,101 s each on 16 vCPUs (AMD EPYC, Intel Xeon).", "r²SCAN+rVV10 force constants in VASP, 4 runs (97 atoms): 886 to 1,241 s each on 16 vCPUs (AMD EPYC).", "r²SCAN+rVV10 elastic constants in VASP, 6 runs (97 to 104 atoms): 1,215 to 1,463 s each on 16 vCPUs (AMD EPYC, Intel Xeon).", "HSE06 levels in VASP, 4 runs (97 atoms): 246 to 427 s each on 16 vCPUs (AMD EPYC).", "r²SCAN optical spectrum in VASP, 4 runs (97 atoms): 481 to 1,213 s each on 16 vCPUs (AMD EPYC, Intel Xeon).", "r²SCAN response to a field in VASP (again, by damped steps, as the Born charges had missed their sum rule) (97 atoms): 4,143 s on 16 vCPUs (AMD EPYC)."]}